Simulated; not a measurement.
{"formula": "LiGe2N3", "space_group": "Cmc2_1", "property": "surface energy and band edges", "of": {"face": "(0 1 0)", "termination": "LiGe2N2, with N at 0.24 Å beneath it as cut"}, "method": {"name": "r²SCAN on a slab, with HSE06 for the band edges that are marked so", "program": "dft", "known_error": "In our tests on ten faces, ionisation energies were on average 0.4 eV off in HSE06 and 0.8 in r²SCAN, and up to 1.1 and 1.7 too low (MgO), and seven faces' affinities 0.3 and 0.4 eV off on average, and up to 0.9 and 1.2; the surface energy is untested."}, "notes": ["The band edges are the crystal's own, and leave out the face's states in the gap.", "The cut breaks 8.3 Ge–N (1.87 Å) and 4.2 Li–N (2.04 Å) bonds per nm², for the two new faces together.", "The slab is bare and stoichiometric. A learned potential (PET-OMat) chose its cut and starting positions, from which r²SCAN relaxed it, with its middle held. A reconstruction may have been missed.", "The remaining notes are on the crystal's structure and ground state.", "The gap in r²SCAN is typically 20 to 30% too narrow, by our tests."], "values": {"surface_energy_J_per_m2": 1.65, "ionisation_energy_eV": 6.23, "electron_affinity_eV": 2.75, "ionisation_energy_hse06_eV": 6.73, "electron_affinity_hse06_eV": 2.36, "gap_at_face_eV": 2.77, "filled_surface_states_above_valence_top_eV": 0.16, "empty_surface_states_below_conduction_bottom_eV": 0.55, "tensile_surface_stress_averaged_over_directions_N_per_m": -0.7, "outer_atoms_move_out_from_slab_middle_A": {"Ge": -0.28, "Li": -0.1, "N": -0.05}}, "structure": {"cell": {"a": 9.542, "b": 5.514, "c": 5.046}, "sites": [["Li", "4a", 0, 0.158, 0], ["Ge", "8b", 0.1635, 0.3332, 0.4952], ["N", "4a", 0, 0.2016, 0.5971], ["N", "8b", 0.1874, 0.3518, 0.1269]], "relaxed_in": "r²SCAN", "starting_structure": "a calculated one from the Materials Project", "slab": {"atoms": 72, "thickness_A": 16.5, "surface_cell": {"a": 5.05, "b": 9.54, "gamma": 90.0}}}, "ground_state": {"method": "r²SCAN", "program": "dft", "energy_above_hull_meV_per_atom": 0, "magnetic_order": "none"}, "run_times": {"this_property": ["The learned potential PET-OMat, first guess at the structure, which DFT may not use (12 atoms): 7 s on 4 vCPUs (AMD EPYC).", "The learned potential PET-OMat, screening and relaxations of candidate slabs, 4 runs (at most 128 atoms): from 99 s (1 face) to 9.1 min (12 faces) on 16 vCPUs (AMD EPYC), summing to 16 min.", "r²SCAN relaxation in a fixed cell, 2 runs (cell with vacuum): 41 s (48 atoms, 8 k-points, 6 steps) and 73 s (36 atoms, 12 k-points, 5 steps) on 4 vCPUs.", "r²SCAN single point, 4 runs: from 12 s (12 atoms, 108 k-points) to 48 s (48 atoms, 12 k-points, cell with vacuum) on 4 vCPUs (Intel Xeon), summing to 1.8 min.", "r²SCAN relaxation in a fixed cell, 4 runs (cell with vacuum): from 14 s (36 atoms, 12 k-points, 5 steps) to 28 s (72 atoms, 8 k-points, 5 steps) on 16 vCPUs (AMD EPYC), summing to 91 s.", "r²SCAN single point, 6 runs: from 12 s (12 atoms, 1,300 k-points) to 56 s (48 atoms, 100 k-points, cell with vacuum) on 16 vCPUs (AMD EPYC), summing to 2.6 min.", "r²SCAN single point, 6 runs: from 9 s (12 atoms, 80 k-points) to 41 s (36 atoms, 16 k-points, cell with vacuum) on 4 vCPUs (AMD EPYC), summing to 2.3 min.", "r²SCAN single point with band energies, 3 runs (cell with vacuum): from 45 s (60 atoms, 16 k-points, bands at 28 k-points) to 56 s (72 atoms, 12 k-points, bands at 18 k-points) on 16 vCPUs (AMD EPYC), summing to 2.5 min.", "r²SCAN single point with band energies, 2 runs (12 atoms, bands at 1 k-point): 7 s (48 k-points) and 8 s (64 k-points) on 4 vCPUs (AMD EPYC).", "HSE06 single point with band energies (12 atoms, 48 k-points, bands at 2 k-points): 17 s on 16 vCPUs (AMD EPYC).", "HSE06 single point, 3 runs (cell with vacuum): from 45 s (36 atoms, 9 k-points) to 56 s (48 atoms, 6 k-points) on 16 vCPUs (AMD EPYC), summing to 2.5 min.", "Together these used 7.1 vCPU-hours.", "These runs were for 4 cuts of its faces together."]}}